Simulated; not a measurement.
{"formula": "Ti2RuCu", "space_group": "P4/mmm", "property": "relaxed structure and formation energy", "method": {"name": "r²SCAN", "program": "dft", "known_error": "On alloys and other crystals with few anions or none in our tests, it missed measured formation enthalpies by 0.05 eV per atom and volumes by 1.5% on average. Its competing phases and elements may have used any of our builds. Put on one zero, their energies agreed within 0.13 meV per atom in nine of ten, but about one magnetic run in fifty ended in another state."}, "notes": ["A learned potential took the relaxation's first steps, and DFT finished it. No distortion of lower symmetry was looked for, except any that an order of spins or orbitals brings, so the crystal may be unstable against one.", "The hull is built from a list of measured and predicted phases of these elements, in the same method. Most of those were relaxed by a learned potential and then loosely by DFT, which in a few left the potential's cell as it was.", "In our tests the cohesive energies of 22 transition metals missed by 0.4 eV per atom on average, and a compound carries its elements' errors in proportion.", "The states at the Fermi level are averaged over about 0.1 eV.", "The formation energy is relative to ω-Ti (lower in r²SCAN than its usual form), hcp Ru and fcc Cu."], "structure": {"cell": {"a": 3.076, "c": 6.056}, "sites": [["Ti", "2g", 0, 0, 0.2492], ["Ru", "1c", 0.5, 0.5, 0], ["Cu", "1d", 0.5, 0.5, 0.5]], "relaxed_in": "r²SCAN", "before_relaxation": {"source": "a calculated one from the Alexandria database", "space_group": "P4/mmm", "cell": {"a": 3.082, "c": 6.168}, "sites": [["Ti", "2g", 0, 0, 0.2479], ["Ru", "1c", 0.5, 0.5, 0], ["Cu", "1d", 0.5, 0.5, 0.5]]}}, "values": {"formation_energy_eV_per_atom": -0.426, "energy_above_hull_meV_per_atom": 64, "cohesive_energy_eV_per_atom": 5.32, "band_gap_eV": 0.0, "states_at_fermi_level_per_eV_per_atom": 0.97, "unenhanced_sommerfeld_coefficient_mJ_per_K2_per_mol_of_atoms": 2.29, "density_g_per_cm3": 7.55, "volume_Å3_per_atom": 14.32, "magnetic_order": "none", "dimensions_of_bonding": 3, "is_polar": false, "nearest_neighbours_Å": {"Ti–Cu": 2.65, "Ti–Ru": 2.65}, "neighbours": {"Ti": "4 Ru at 2.65 Å, 4 Cu at 2.65 Å and 6 Ti (1 at 3.02, 1 at 3.04 and 4 at 3.08 Å)", "Ru": "8 Ti at 2.65 Å, 2 Cu at 3.03 Å and 4 Ru at 3.08 Å", "Cu": "8 Ti at 2.65 Å, 2 Ru at 3.03 Å and 4 Cu at 3.08 Å"}, "lowest_mixture_of_other_formulas": [{"formula": "TiCu", "space_group": "P4/nmm", "share_of_atoms": 0.5, "formation_energy_eV_per_atom": -0.143, "structure_is_from": "the Materials Project"}, {"formula": "TiRu", "space_group": "Pm-3m", "share_of_atoms": 0.5, "formation_energy_eV_per_atom": -0.839, "structure_is_from": "the Materials Project"}], "energy_above_that_mixture_meV_per_atom": 64}, "notes_on_the_results": {"notes": ["Another structure of this formula, one built by analogy with a form of Ti₂TcCu, in space group Fm-3m, lies 24 meV per atom above the crystal.", "No lower state came from starting with parallel or opposed spins."]}, "run_times": {"relaxation_and_ground_state": ["The learned potential PET-MAD, first guess at the structure, which DFT may not use (4 atoms): 15 s on 4 vCPUs (AMD EPYC).", "r²SCAN single point, 16 runs: from 8 s (4 atoms, 512 k-points, light settings) to 32 s (8 atoms, 256 k-points, spin-polarised, light settings) on 4 vCPUs, summing to 4.6 min.", "r²SCAN relaxation (4 atoms, 648 k-points, 5 steps): 12 s on 4 vCPUs (Intel Xeon).", "r²SCAN relaxation (4 atoms, 3,584 k-points, 5 steps): 14 s on 16 vCPUs (AMD EPYC).", "r²SCAN single point with band energies (4 atoms, 810 k-points, bands at 337 k-points): 20 s on 4 vCPUs (Intel Xeon).", "Together these used 25 vCPU-minutes."]}}